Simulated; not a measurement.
{"formula": "MgNi5Zn4", "space_group": "P4/mmm", "property": "orbital make-up of the electronic states", "method": {"name": "r²SCAN, with Löwdin's projections of the states", "program": "our DFT code", "known_error": "In our tests on 61 crystals, our DFT code and VASP agreed within 0.05 eV on a centre and 1 point on a share nine times in ten, but another choice of orbitals often changes a share by 10 to 60% of itself, and typically moves a centre by 0.1 eV, or by 0.3 for an early metal's d and 0.7 for a metal's p."}, "notes": ["Our DFT code projects the states on free atoms' orbitals, made orthogonal by Löwdin's method, and our own script averages over energy, so counts and shares are approximate.", "A shell's centre is the mean energy of the middle 80% of its filled states, over all its element's atoms, and its marks are the means around their 10% and 90% points. Its count includes its share of the bonds, so a formally empty shell has one too.", "In our tests against measurement (in arXiv:1505.05245 and arXiv:2007.11150), r²SCAN put the d states of Zn and Cd 1.6 to 3.2 eV too high.", "Energies are from the Fermi level, and states are counted down to −12 eV, or −17 for Zn 3d. A shell may have gaps between its marks, so its centre is a mean and needn't be a level. Weight in a distant band can pull a mark far out, and the centre too.", "Densities of states are of both spins, and are converged to about 5%, except beside narrow peaks and in dips. Those at the Fermi level are averaged over about 0.1 eV, so beside a steep edge they take in its tail."], "caution": "Some of these results are doubtful; see the notes after them.", "values": {"filled_shells": {"Ni 3d": {"electrons_per_atom": 9.1, "centre_eV": -1.77, "lower_mark_eV": -3.2, "upper_mark_eV": -0.9}, "Zn 3d": {"electrons_per_atom": 10.0, "centre_eV": -7.42, "lower_mark_eV": -7.9, "upper_mark_eV": -6.8}}, "states_at_the_fermi_level_per_eV_per_atom": 0.3, "mean_states_per_eV_per_atom_in_ranges_from_the_fermi_level": {"−1.5 to 0 eV": 1.39, "−0.3 to 0 eV": 0.3, "0 to 0.3 eV": 0.38, "0 to 1.5 eV": 0.35}, "shares_at_the_fermi_level_percent": {"Ni 3d": 56, "Zn 3d": 1, "the rest": 43}, "states_at_the_fermi_level_per_eV_per_atom_of_its_element": {"Ni 3d": 0.33, "Zn 3d": 0.009}}, "structure": {"cell": {"a": 2.759, "c": 15.721}, "sites": [["Mg", "1a", 0, 0, 0], ["Ni", "1d", 0.5, 0.5, 0.5], ["Ni", "2h", 0.5, 0.5, 0.1136], ["Ni", "2h", 0.5, 0.5, 0.306], ["Zn", "2g", 0, 0, 0.2083], ["Zn", "2g", 0, 0, 0.4029]], "relaxed_in": "r²SCAN", "starting_structure": "a calculated one from the Alexandria database"}, "ground_state": {"method": "r²SCAN", "program": "our DFT code", "energy_above_hull_meV_per_atom": 24, "magnetic_order": "none"}, "notes_on_the_results": {"notes": ["Within 1.5 eV of the Fermi level the density of states, per eV and atom and averaged over about 0.1 eV, is highest (3.60) at −1.15 eV. It stays above half of that from −1.88 to −0.98 eV, which reaches beyond those 1.5 eV. Within 1.5 eV of the Fermi level it is lowest (0.26) at the upper end of that range.", "The rest of the states lies in shells that aren't named, such as most elements' outer s, or in no orbital, as between the atoms. At the Fermi level it is so large that the named shells are a poor description. Most metals' empty p shells aren't projected on, so their neighbours' counts and shares take in part of that weight."]}, "run_times": {"this_property": ["Our DFT code, r²SCAN single point with density of states (10 atoms, 507 k-points, 2,880-point k-mesh for the density of states): 20 s on 16 vCPUs (AMD EPYC)."]}}